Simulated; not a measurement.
{"formula": "LiTaO3", "space_group": "R3c", "property": "relaxed structure and ground state", "method": {"name": "PBE0", "program": "dft", "in_general": "The crystal is relaxed with density functional theory in a plane-wave PAW code, using PBE0, a hybrid functional with a quarter of exact exchange, with spin. DFT starts from a learned potential's guess (PET-MAD or PET-OMat) where that lies near the starting structure, and from the starting structure too where the guess goes far. A few collinear magnetic orders are tried wherever a moment survives, and the relaxation keeps the starting symmetry unless such an order lowers it. All this is at 0 K, for perfectly ordered crystals, without zero-point energy, spin–orbit coupling, a Hubbard U or long-range dispersion forces. Here r²SCAN relaxes each crystal first and searches its magnetic orders. PBE0 then relaxes it again on a coarser k-mesh, and its energy is corrected to the usual mesh by the change that r²SCAN shows between the two. In HSE06, where we tested it, that leaves an error of about 2 meV per atom in an insulator, and up to 20 in a metal. Where both functionals give a crystal no moments and a gap of over 0.15 eV, and r²SCAN shows that the coarser mesh displaces its structure, that is corrected in the same way."}, "structure": {"cell": {"a": 5.137, "c": 13.787}, "sites": [["Li", "6a", 0, 0, 0], ["Ta", "6a", 0, 0, 0.2175], ["O", "18b", 0.0488, 0.3434, 0.2865]], "relaxed_in": "PBE0", "starting_structure": "a measured one from the Crystallography Open Database", "before_relaxation": {"space_group": "R3c", "cell": {"a": 5.154, "c": 13.783}, "sites": [["Li", "6a", 0, 0, 0], ["Ta", "6a", 0, 0, 0.2201], ["O", "18b", 0.0495, 0.3434, 0.289]]}}, "values": {"volume_Å3_per_atom": 10.5, "density_g_per_cm3": 7.46, "formation_energy_eV_per_atom": -2.821, "band_gap_eV": 6.19, "least_direct_gap_eV": 6.21, "magnetic_order": "none"}, "measured": ["Measured at 293 K: a = 5.154 Å and c = 13.783 Å (Hsu et al., Acta Crystallographica B, 1997; COD 2101846). The relaxed volume is 0.6% smaller. In the measured cell, the relaxed fractional coordinates put every atom within 0.03 Å of its measured place."], "notes_on_the_results": {"notes": ["Relaxed LiTaO₃: space group R3c, 10 atoms in the primitive cell, 10.50 Å³ per atom, 7.46 g/cm³", "Neighbours: Li has 6 O (3 at 2.04 and 3 at 2.28 Å) [LiO₆ octahedron, uneven bonds, angles 73 to 110°]. Ta has 6 O (3 at 1.91 and 3 at 2.07 Å) [TaO₆ octahedron, angles 82 to 97°]. O has 2 Ta at 1.91 and 2.07 Å and 2 Li at 2.04 and 2.28 Å. The shortest Li–Ta distance is 3.00 Å, Li–Li 3.75 Å and Ta–Ta 3.75 Å.", "Formation energy: −2.821 eV per atom, from bcc Li (space group Im-3m), bcc Ta (space group Im-3m) and O₂ molecules.", "Magnetism: no moments.", "r²SCAN had relaxed the crystal to 10.51 Å³ per atom.", "Band gap (PBE0): 6.19 eV, indirect, from a point near k = (0.01, 0.03, 0.47) to Γ. At their nearest, the two edges' k-points lie 0.22 Å⁻¹ apart. The least direct gap is 6.21 eV, at Γ. On this structure r²SCAN's gap is 4.36 eV, and its least direct gap is 4.39 eV. Here k is in the reciprocal axes of the conventional cell."]}, "run_times": {"this_calculation": ["r²SCAN single point, 4 runs (10 atoms): from 5 s to 14 s (both of those: 432 k-points) on 4 vCPUs (Intel Xeon), summing to 33 s.", "r²SCAN relaxation (10 atoms, 108 k-points, 5 steps): 4 s on 4 vCPUs (AMD EPYC 9R45).", "PBE0 relaxation (10 atoms, 3×3×3 k-mesh, 5 steps): 45 s on 16 vCPUs (Intel Xeon).", "r²SCAN single point with band energies, 3 runs (10 atoms, 108 k-points): from 6 s (bands at 10 k-points) to 13 s (bands at 66 k-points) on 4 vCPUs (Intel Xeon), summing to 31 s.", "PBE0 single point with band energies (10 atoms, 4×4×4 k-mesh, bands at 3 k-points): 14 s on 16 vCPUs (AMD EPYC).", "Together these used 20 vCPU-minutes."]}}